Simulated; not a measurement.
{"formula": "Ba7Zr(BO3)6", "space_group": "R-3", "property": "point defect", "of": {"defect": "Ho on Ba's site", "site": ["Ba", "3a", 0, 0, 0]}, "method": {"name": "HSE06 supercell at one k-point, with the atoms held where r²SCAN left them after a search in PBEsol, and corrected for its size, with the 4f electrons of Ho held in the core, as many as Ho³⁺ has", "program": "VASP 6.6.1, with our DFT code for the band gap and the permittivities, and pydefect 0.10.1 for the correction", "known_error": "This sort of defect wasn't checked systematically, but donors' levels deeper than 0.1 eV were 0.3 eV from measured ones on average, and anion vacancies' 0.5 eV; any level at which the 4f shell of Ho gains or loses an electron is missing, and so is any charge that needs one."}, "notes": ["Charges from +1 to −1 were calculated, in a supercell of 64 atoms whose images lie 10.0 Å apart. There, at one mean-value k-point, away from Γ, VASP relaxed twelve defect structures with PBEsol, and then, with r²SCAN, the best at each charge that the defect held. A relaxation stops, often at its first step in the second functional, once it is predicted to gain under 4 meV more in the first or 8 meV in the second, and that gain is counted. One that runs out of steps may have up to 50 meV left. The size correction (after Kumagai and Oba) uses a static permittivity of 12.1 to 12.5 by axis. Of two sites it is on the one that is lowest at a charge of +1, by 0.74 eV in PBEsol. Its other charges were started only there, and on another site its levels may differ.", "Only the nearest neighbours are listed, so longer bonds may be left out.", "The remaining notes are on the crystal's structure and ground state.", "The gap in r²SCAN is typically 20 to 30% too narrow, by our tests."], "caution": "Some of these results are doubtful; see the notes after them.", "structure": {"cell": {"a": 13.146, "c": 9.697}, "sites": [["Ba", "3a", 0, 0, 0], ["Ba", "18f", 0.0396, 0.4667, 0.309], ["Zr", "3b", 0, 0, 0.5], ["B", "18f", 0.0583, 0.1952, 0.248], ["O", "18f", -0.0032, 0.7459, 0.7961], ["O", "18f", 0.0382, 0.1495, 0.3839], ["O", "18f", 0.0443, 0.8656, 0.1677]], "relaxed_in": "r²SCAN", "starting_structure": "a guess, made by putting other elements into another crystal's structure, and relaxing or resizing it with learned potentials"}, "values": {"host_band_gap_eV": 5.74, "stable_charges": [1, 0], "further_charges_may_be_stable": true, "transition_levels": [{"charges": "+1/0", "above_valence_band_eV": 5.11, "below_conduction_band_eV": 0.63}]}, "ground_state": {"method": "r²SCAN", "program": "our DFT code", "energy_above_hull_meV_per_atom": 0, "magnetic_order": "none"}, "notes_on_the_results": {"notes": ["VASP then ran HSE06 on two of the defect's structures and on the perfect cell, with the atoms held. Those are the states that were stable in r²SCAN or might become so, and the hybrid hasn't tested any other charge. The valence-band top is the perfect cell's highest level, moved by r²SCAN's step from its k-point to the true top, and the gap of 5.7 eV is HSE06's by our DFT code.", "As the Fermi level rises through the gap, the defect's charge goes from +1 to 0. (+1/0) lies 5.11 eV above the valence-band top and 0.63 eV below the conduction-band bottom. No negative state was found to be stable in the gap (but no starting structure put a second electron into the first one's distortion).", "Counting from the valence-band top, the study from r²SCAN's energies, in the same gap, has (+1/0) at 4.47 eV. That study's energy at a charge of 0 isn't plain r²SCAN's, whose self-interaction tends to spread a carrier. The trapped electron's energy is taken from its orbital, as calculated in the same structure without that carrier.", "At a charge of +1, it has 6 O at 2.28 Å, where Ba had 6 O at 2.67 Å. At a charge of 0, with one unpaired electron and 89% of the atoms' spin on one Zr, it has 6 O at 2.27 to 2.31 Å, where Ba had 6 O at 2.67 Å.", "With self-interaction taken out, the study in r²SCAN traps an electron 1.27 eV from the conduction-band bottom, at a charge of 0. Methods can differ by half an eV or more on such a carrier, even on one structure.", "The 4f electrons of Ho are held in the core, so any band edge, level or trapping that they would bring is left out. At a charge of −1 the extra electrons spread widely from each of the search's usual starting structures that settled in PBEsol, whose conduction band lies too low. So four distorted starting structures were relaxed again at a k-point where that band lies 0.09 eV higher. None gave a settled structure with those electrons localised in the gap. A DX centre isn't ruled out.", "HSE06 often makes so wide a gap too narrow, by a few tenths of an eV or, in the widest, by over 2 eV, so levels may lie further from one edge or both than is given, and one just inside the true gap may be missed."]}, "run_times": {"this_property": ["Our DFT code, r²SCAN single point (32 atoms, 3×3×3 k-mesh): 19 s on 4 vCPUs (Intel Xeon).", "Our DFT code, HSE06 single point with band energies (32 atoms, 3×3×3 k-mesh, bands at 1 k-point): 2.6 min on 16 vCPUs (AMD EPYC).", "Our DFT code, r²SCAN single point with band energies (32 atoms, 54 k-points, bands at 4 k-points): 10 s on 16 vCPUs (AMD EPYC).", "Our DFT code, r²SCAN DFPT Γ-point phonons, permittivity and Born charges with their ground state (32 atoms, 3×3×3 k-mesh, further k-points of its own for the field's response): 58 s on 16 vCPUs (AMD EPYC).", "pydefect, finite-size charge corrections, 16 runs: 2 to 3 s each on 4 vCPUs (AMD EPYC), summing to 37 s.", "Its runs, timed or not, include those on the perfect crystal, and the semilocal search for the defect's structures."]}}